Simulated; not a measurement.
{"material": "amorphous Ge₄₄Te₂₉Se₂₇", "family": "selector and phase-change alloys", "design": {"base": "Ge", "second": "Se", "second_percent": 27, "third": "Te", "third_percent": 29, "fourth": null, "fourth_percent": 0}, "nominal_atomic_percent": {"Ge": 44.0, "Se": 27.0, "Te": 29.0}, "method": "One cell of this glass, which learned potentials quenched from the melt and DFT then relaxed. One cell's values scatter about the glass's. The melts were cooled under a load, which was chosen to bring six trial glasses near their measured densities. So fast a quench leaves more disorder than a real glass has, and the composition may really crystallise or unmix. VASP then calculated the cells in r²SCAN+rVV10 at one k-point, without spin. A cell counts as relaxed if no force is over 0.15 eV/Å. A learned potential proposes how the ions follow a strain or a field, and directions in which it slides are pinned. That can leave one cell's modulus a fifth too high. The moduli are Voigt's averages, an upper bound. Neighbours are counted within 0.4 Å of the sum of their covalent radii but not across four-membered rings, and their means are over the atoms. The mean bond length averages each kind of bond's median. The formation energy is from the elements' crystals and molecules, whose runs had their own cutoff and k-meshes, with no correction. The electrons' responses are plain r²SCAN's. The spectrum is of independent electrons on a finer mesh, with the empty bands raised by HSE06's shift. Tauc's line is fitted where α is 100,000 to 400,000 per cm. The index is at 1550 nm, from that spectrum alone. The index leaves out the defects' absorption, below the Tauc gap or under 0.25 eV in r²SCAN. A nearly gapless cell's index can be a fifth from the others'.", "check_against_measurements": {"summary": "Against measurements on chalcogenide films and glasses, this method's mean error, and its root-mean-square error in a change, were: density 3% low and 4% (32 cases, and 1 with no value); Young's modulus 14% low and 20% (32 cases); index 7% high and 11% (18 cases); dielectric constant κ 4% high and 24% (8 cases, and 2 with no value); Tauc gap 22% low and 29% (27 cases). Over amorphous materials of all sorts, they were 1% high and 2% for 50 bond lengths, and 1% high and 13% for 53 coordination numbers. Between like materials the Tauc gap did no better than predicting no change. There were too few cases to judge dielectric constant κ. No formation energy or thermal conductivity was compared.", "properties": {"density": {"bar": "met", "least_change_taken_as_resolved": "10%"}, "Young's modulus": {"bar": "missed, with an error in a change of 20%, against a bar of 13% and 44% for predicting no change", "least_change_taken_as_resolved": "22%"}, "refractive index": {"bar": "missed, with an error in a change of 11%, against a bar of 3.5% and 22% for predicting no change", "least_change_taken_as_resolved": "13%"}, "mean bond length": {"bar": "missed, with an error in a change of 2.7% among films, against a bar of 2% and 22% for predicting no change", "least_change_taken_as_resolved": "4%"}, "mean coordination number": {"bar": "missed, with an error in a change of 13% (15% among films), against a bar of 10% and 69% for predicting no change", "least_change_taken_as_resolved": "17%"}}, "failed": {"Tauc gap, between like materials": "an error in a change of 29%, against a bar of 9% and 24% for predicting no change"}}, "atoms_in_the_cell": {"Ge": 44, "Se": 27, "Te": 29}, "density_g_per_cm3": 5.195, "youngs_modulus_gpa": 27.432, "mean_coordination": 2.92, "mean_bond_length_angstrom": 2.629, "formation_energy_ev_per_atom": -0.036, "static_dielectric_constant": 29.153, "refractive_index": 4.403, "tauc_gap_ev": 0.558, "bulk_modulus_gpa": 20.645, "shear_modulus_gpa": 10.728, "electronic_dielectric_constant": 15.395, "hse06_gap_between_levels_at_gamma_ev": 0.788, "failures": [], "structure_from_the_learned_potential": {"cubic_cell_side_angstrom": 14.252, "positions_angstrom": {"Ge": [[10.314, 10.04, 8.631], [5.093, 12.146, 4.867], [3.443, 7.677, 8.777], [12.597, 10.916, 0.716], [10.589, 2.899, 7.387], [9.473, 6.142, 9.048], [11.845, 11.381, 5.362], [14.159, 12.26, 13.259], [12.397, 10.311, 3.179], [9.295, 13.425, 4.081], [7.438, 1.043, 7.075], [1.101, 6.674, 11.958], [12.83, 10.24, 11.7], [3.378, 6.241, 5.53], [0.372, 5.977, 8.76], [1.355, 3.498, 4.149], [1.8, 10.315, 3.727], [5.552, 11.031, 11.729], [10.8, 4.906, 1.721], [1.33, 13.584, 4.894], [0.301, 13.24, 10.793], [0.256, 1.857, 12.649], [9.354, 1.354, 10.417], [4.034, 3.96, 1.536], [4.691, 8.185, 4.276], [12.317, 3.537, 9.174], [6.107, 4.312, 9.147], [12.203, 1.711, 3.068], [2.528, 9.326, 12.86], [14.175, 11.25, 7.907], [11.364, 3.275, 4.88], [5.243, 0.853, 2.037], [7.623, 0.165, 12.774], [3.858, 3.153, 5.223], [7.462, 3.725, 12.778], [2.18, 2.157, 9.272], [6.72, 6.826, 1.223], [14.089, 3.871, 14.118], [7.897, 10.084, 3.194], [9.936, 8.967, 0.371], [6.926, 8.827, 9.216], [4.554, 13.766, 9.293], [4.767, 9.791, 8.195], [9.016, 8.824, 12.1]], "Se": [[2.16, 5.1, 2.444], [9.767, 0.582, 8.135], [6.393, 9.744, 5.132], [12.519, 8.576, 14.191], [0.926, 12.299, 2.815], [7.646, 12.432, 2.683], [6.968, 1.268, 10.712], [0.231, 0.119, 0.096], [11.318, 13.727, 2.791], [10.305, 11.408, 0.219], [1.801, 7.436, 14.097], [1.679, 7.446, 7.071], [8.416, 1.229, 4.777], [7.736, 1.894, 0.158], [2.503, 2.246, 11.621], [6.4, 6.564, 3.539], [9.646, 4.505, 3.746], [13.176, 0.997, 10.851], [4.823, 8.835, 12.397], [9.549, 11.809, 5.829], [8.707, 8.345, 7.637], [12.665, 11.962, 9.806], [3.596, 9.364, 2.456], [3.899, 11.323, 10.007], [3.46, 1.91, 0.597], [14.203, 8.799, 3.842], [0.343, 1.436, 3.195]], "Te": [[13.4, 5.033, 4.585], [11.161, 8.298, 10.556], [3.888, 0.55, 4.433], [10.018, 3.775, 11.107], [10.179, 8.662, 3.342], [2.718, 11.161, 6.028], [5.424, 6.389, 7.423], [2.306, 11.527, 14.084], [8.238, 4.29, 7.264], [10.096, 13.806, 12.132], [6.229, 12.751, 7.323], [8.919, 5.764, 0.068], [7.356, 6.91, 11.05], [3.073, 5.661, 10.492], [13.216, 5.255, 11.904], [11.658, 2.679, 0.56], [0.576, 3.488, 7.674], [1.932, 13.948, 8.373], [13.131, 13.341, 6.434], [12.799, 6.587, 2.028], [6.823, 9.418, 0.862], [4.545, 2.384, 8.004], [5.961, 3.262, 3.129], [12.349, 9.333, 6.946], [7.943, 10.948, 10.594], [11.948, 5.823, 7.698], [5.048, 5.526, 13.935], [5.562, 12.94, 13.517], [0.933, 9.038, 10.675]]}}, "structure_relaxed_by_dft": {"cubic_cell_side_angstrom": 14.237, "positions_angstrom": {"Ge": [[10.34, 9.95, 8.564], [4.938, 11.972, 4.902], [3.442, 7.817, 8.897], [12.515, 10.798, 0.752], [10.793, 3.142, 7.348], [9.482, 6.317, 8.94], [11.847, 11.368, 5.268], [14.058, 12.068, 13.288], [12.413, 10.147, 3.161], [9.289, 13.529, 3.973], [7.776, 1.092, 7.14], [0.962, 6.71, 11.968], [12.69, 10.268, 11.7], [3.339, 6.104, 5.691], [0.486, 6.005, 8.74], [1.492, 3.494, 4.185], [1.798, 10.358, 3.663], [5.531, 10.998, 11.667], [10.861, 4.973, 1.591], [1.31, 13.716, 4.883], [0.257, 13.268, 10.72], [0.226, 1.815, 12.604], [9.35, 1.238, 10.488], [4.16, 3.987, 1.543], [4.551, 8.014, 4.314], [12.373, 3.636, 9.443], [6.205, 4.318, 9.181], [12.244, 1.73, 3.093], [2.519, 9.339, 12.826], [14.109, 11.315, 7.989], [11.467, 3.418, 4.812], [5.28, 0.811, 1.873], [7.585, 0.126, 12.903], [4.071, 3.038, 5.162], [7.412, 3.717, 12.741], [2.141, 2.128, 9.264], [6.752, 6.924, 1.193], [14.137, 3.797, 14.198], [7.999, 10.324, 3.482], [9.745, 8.907, 0.554], [6.928, 8.877, 8.992], [4.422, 13.653, 9.419], [4.85, 10.004, 7.807], [8.945, 8.861, 12.089]], "Se": [[2.344, 5.166, 2.512], [9.893, 0.421, 8.331], [6.07, 9.56, 5.458], [12.445, 8.507, 14.065], [0.989, 12.374, 2.779], [7.562, 12.76, 2.608], [6.946, 1.183, 10.802], [14.167, 0.048, 14.233], [11.386, 13.736, 2.767], [10.19, 11.338, 0.447], [1.788, 7.436, 14.075], [1.695, 7.513, 7.07], [8.797, 1.4, 4.863], [7.642, 1.925, 0.238], [2.514, 1.946, 11.627], [6.325, 6.502, 3.5], [9.757, 4.65, 3.658], [13.138, 1.122, 10.725], [4.774, 8.795, 12.329], [9.483, 11.747, 5.619], [8.763, 8.34, 7.44], [12.502, 12.001, 9.849], [3.642, 9.357, 2.489], [3.736, 11.33, 10.133], [3.436, 1.984, 0.596], [0.058, 8.757, 3.789], [0.4, 1.518, 3.061]], "Te": [[13.55, 5.092, 4.447], [11.074, 8.101, 10.483], [3.983, 0.484, 4.372], [9.967, 3.719, 11.098], [10.347, 8.559, 3.381], [2.497, 11.172, 6.025], [5.455, 6.39, 7.505], [2.245, 11.499, 14.122], [8.126, 3.974, 7.114], [10.081, 13.754, 12.305], [5.995, 12.517, 7.394], [8.972, 5.788, 14.167], [7.259, 7.026, 10.929], [2.797, 5.563, 10.47], [13.053, 5.229, 12.066], [11.653, 2.658, 0.568], [0.526, 3.48, 7.67], [1.886, 13.906, 8.344], [13.019, 13.339, 6.449], [12.978, 6.526, 1.758], [6.959, 9.496, 0.863], [4.525, 2.407, 8.064], [6.125, 3.161, 3.055], [12.427, 9.349, 6.904], [7.937, 10.996, 10.494], [11.817, 5.776, 7.566], [5.098, 5.544, 13.879], [5.575, 12.794, 13.612], [0.834, 9.104, 10.693]]}}, "run_times": ["melt and quench on a learned NEP in LAMMPS, and an anneal on PET-MAD-S 1.6, 6 runs (100 atoms): 809 to 1,395 s each on 4 vCPUs (AMD EPYC).", "r²SCAN+rVV10 relaxation in VASP, 6 runs (100 atoms): 418 to 1,923 s each on 16 vCPUs (AMD EPYC).", "r²SCAN response to a field in VASP, 4 runs (100 atoms): 2,069 to 4,781 s each on 16 vCPUs (AMD EPYC).", "r²SCAN+rVV10 force constants in VASP, 4 runs (100 atoms): 441 to 720 s each on 16 vCPUs (AMD EPYC, Intel Xeon).", "r²SCAN+rVV10 elastic constants in VASP, 6 runs (100 atoms): 700 to 1,293 s each on 16 vCPUs (AMD EPYC).", "HSE06 levels in VASP, 4 runs (100 atoms): 196 to 257 s each on 16 vCPUs (AMD EPYC, Intel Xeon).", "r²SCAN optical spectrum in VASP, 4 runs (100 atoms): 615 to 1,130 s each on 16 vCPUs (AMD EPYC)."]}